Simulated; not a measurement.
{"formula": "CsRbTlBi", "space_group": "Imm2", "property": "Bader charges", "method": {"name": "r²SCAN+rVV10, with Bader's analysis of the density", "program": "our DFT code", "known_error": "In our tests on over 100 crystals, our DFT code's and VASP's mean charges of an element differed by 0.01 e in the median, and by about 0.3 e at most, in perchlorates, where our DFT code's match a calculation with all the electrons."}, "notes": ["A Bader charge is not an oxidation state: in a salt it's usually smaller, and in an alloy it also counts how the atoms share the space.", "Our own script averages the atoms' charges, and gives any maximum of the density on a bond between two like atoms of a non-metal or metalloid to those atoms.", "Electrons between the atoms, as in an electride, count as an atom's unless the density has a maximum there.", "The values leave out spin–orbit coupling."], "caution": "The crystal's structure or ground state is in some doubt; see the notes after the results.", "values": {"mean_charges_e": {"Cs": 0.66, "Rb": 0.72, "Tl": -0.28, "Bi": -1.09}, "mean_basin_volumes_Å3": {"Cs": 40.6, "Rb": 32.4, "Tl": 44.1, "Bi": 56.2}}, "structure": {"cell": {"a": 4.789, "b": 6.261, "c": 11.559}, "sites": [["Cs", "2a", 0, 0, 0], ["Rb", "2b", 0, 0.5, 0.1908], ["Tl", "2b", 0, 0.5, 0.762], ["Bi", "2a", 0, 0, 0.4283]], "relaxed_in": "r²SCAN+rVV10", "starting_structure": "a calculated one from the Alexandria database"}, "ground_state": {"method": "r²SCAN+rVV10", "program": "our DFT code", "energy_above_hull_meV_per_atom": 12, "magnetic_order": "none"}, "notes_on_the_results": {"notes": ["The remaining notes are on the crystal's structure and ground state.", "The ground state's bands, in r²SCAN+rVV10, touch or overlap only slightly, and that functional can close a real gap.", "Spin–orbit coupling takes the ground state's density of states at the Fermi level from 0.14 to 0.34 per eV per atom."]}, "run_times": {"this_property": ["Our DFT code, r²SCAN+rVV10 single point with Bader charges (4 atoms, 1,176 k-points): 18 s on 16 vCPUs (Intel Xeon)."]}}